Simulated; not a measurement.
{"formula": "MnCoIrGa", "space_group": "F-43m", "property": "optical response and colour of a metal", "method": {"name": "r²SCAN", "program": "dft", "known_error": "In our tests on 21 metals, its reflectance near 633 nm missed the measured one by 4 percentage points in the median, but by 19 to 28 in copper, TiN and AuAl₂, and in an earlier test by 38 in VN."}, "notes": ["The spectrum is that of independent particles, without local fields or spin–orbit coupling. The free electrons' damping isn't calculated, but taken as 0.1 eV. The transitions between bands are smeared by 0.1 eV, and their lifetimes, which would smooth peaks and dips, are left out.", "A reflectance is a flat surface's at normal incidence, and the colour is that of its mirror reflection in daylight. They and ε are means over polarisations. The film is free-standing and has that mean ε, and the sunlight is AM1.5G. The sphere is far smaller than the wavelength, and a value for a range is a mean over photon energy.", "These are the figures of the magnetic order that is given, and can change much with that order. The plasma energy and colour can be far off if the moments are false. Its magnetic order, with its orbitals, has less symmetry than the structure, and so adds to any difference between polarisations. Domains, or warmth, would average that part out.", "The lowest plasmon is taken as the first energy at which ε₁ rises through zero with an ε₂ under 2, or under 5 if that zero is sharp. The strongest peak of energy loss can lie far higher. Over 8 eV ε₁ often grazes zero, so the plasmon can be many eV wide, and another zero could have counted. Its energy hasn't been tested against measurement.", "The remaining notes are on the crystal's structure and ground state.", "r²SCAN can give a metal moments that are too large, or that the real one lacks, and can choose the wrong order."], "caution": "The crystal's structure or ground state is in some doubt; see the notes after the results.", "values": {"unscreened_plasma_energy_of_free_electrons_eV": 3.96, "polarisation_of_plasmon_and_onset": "in the direction in which the crystal conducts best", "lowest_plasmon_eV": 15.43, "interband_onset_eV": null, "reflectance_percent": {"450 nm": 50, "550 nm": 52, "633 nm": 50, "650 nm": 50}, "permittivity_at_633_nm": {"ε1": 12, "ε2": 23}, "interband_ε2": {"0.5 eV": 30, "0.75 eV": 23, "1 eV": 17, "1.25 eV": 20, "1.5 eV": 18, "2 eV": 23, "3 eV": 19, "5 eV": 9.3}, "colour_CIELAB": {"L*": 77, "a*": -2, "b*": 1, "C*": 2}, "sunlight_absorbed_by_an_opaque_piece_percent": 47, "daylight_through_a_10_nm_film_percent": 19, "width_of_hyperbolic_range_eV": null, "absorption_of_a_small_sphere_in_water_um2_per_um3": {"400 to 700 nm": 10, "700 to 1350 nm": 5.1}, "mean_interband_ε2_from_800_to_2500_nm": 21}, "structure": {"cell": {"a": 5.945}, "sites": [["Mn", "4a", 0, 0, 0], ["Co", "4c", 0.25, 0.25, 0.25], ["Ir", "4d", 0.75, 0.75, 0.75], ["Ga", "4b", 0.5, 0.5, 0.5]], "relaxed_in": "r²SCAN", "starting_structure": "a calculated one from the Open Quantum Materials Database"}, "ground_state": {"method": "r²SCAN", "program": "dft", "energy_above_hull_meV_per_atom": 0, "magnetic_order": "antiferromagnetic"}, "notes_on_the_results": {"notes": ["The free electrons' plasma energy is 3.96 eV (4.7 at 44° from a, 4.7 at 35° from c and 1.4 at 55° from c). The plasmon is given for light polarised in the direction in which the crystal conducts best. That polarisation's ε₁ first rises through zero at 1.14 eV, but with an ε₂ of 18 that is too damped to count as a plasmon. The lowest zero that is sharp, or has little loss, is the plasmon at 15.43 eV.", "Up to 8 eV, the mean ε₂ of the transitions between bands has local peaks of 30 at 0.6 eV and 24 at 2.3 eV. For light polarised in the direction in which the crystal conducts best, the ε₂ of the transitions between bands is already over 1 at 0.3 eV, the lowest energy that is looked at, so no onset is given. A clear window, in which it stays under 1 just above the plasmon, is looked for only where the plasmon lies under 5 eV.", "At 633 nm, depending on the polarisation, the reflectance runs from 48 to 56%, a contrast of 8 points.", "The absorption of a small sphere of it in water has no strong, clear peak between 0.5 and 5 eV, but rises to 55 μm² per μm³ by 5 eV. The sphere's plasmon needs ε₁ near −3.5 and a small ε₂.", "From 0.3 eV, the lowest energy that is looked at, to 0.41 eV the crystal is hyperbolic: ε₁ is negative for one polarisation and positive for another, and in both larger in size than ε₂. The loss matters least at 0.31 eV, where ε is −150 + 82i at 35° from c and 14 + 6.9i at 55° from c. Its upper end is set by the negative ε₁, and just beyond it ε is −64 + 64i at 45° from a.", "The order of its spins splits polarisations that the structure makes alike, so its contrast between polarisations and any hyperbolic range may owe something to that order, and aren't given as values.", "The remaining notes are on the crystal's structure and ground state.", "In its magnetic order, a distortion strains the crystal by up to 0.5% and shifts atoms by up to 0.03 Å, which is averaged out in the structure that is given."]}, "run_times": {"this_property": ["r²SCAN single point with independent-particle optics (8 atoms, 864 k-points, 127 bands, k·p interpolation between the k-points, spin-polarised): 4.0 min on 4 vCPUs (AMD EPYC)."]}}